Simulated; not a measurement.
{"formula": "LiPuO3", "space_group": "Pnma", "property": "orbital make-up of the electronic states", "method": {"name": "r²SCAN+U (U = 1 eV on Pu), with Löwdin's projections of the states", "program": "dft", "known_error": "We haven't tested it with a U on an f shell, and without a U another choice of orbitals often changes a share by 10 to 60% of itself, and typically moves a centre by 0.1 eV, or by 0.3 for an early metal's d and 0.7 for a metal's p."}, "notes": ["The DFT code projects the states on free atoms' orbitals, made orthogonal by Löwdin's method, and our own script averages over energy, so counts and shares are approximate.", "A shell's centre is the mean energy of the middle 80% of its filled states, over all its element's atoms, and its marks are the means around their 10% and 90% points. Its count includes its share of the bonds, so a formally empty shell has one too.", "What a shell has below the lowest energy that is counted, as in the 2s bands of N, O and F, is left out, so its count can be short.", "Energies are from the valence-band top, and states are counted down to −12 eV. A shell may have gaps between its marks, so its centre is a mean and needn't be a level. Weight in a distant band can pull a mark far out, and the centre too.", "The U lowers the filled states of the shell that it acts on and raises the empty ones, so these figures depend on its size.", "In reality the 5f states of Pu are much changed by spin–orbit coupling and by correlation, which are left out, so their figures are only a rough guide.", "The shares of the highest filled and the lowest empty state are means over any states that are degenerate with them. Those within 0.3 eV can differ, since a flatter band nearby can outweigh that state.", "The rest of the states lies in shells that aren't named, such as most elements' outer s, or in no orbital, as between the atoms. Most metals' empty p shells aren't projected on, so their neighbours' counts and shares take in part of that weight.", "The d shell of Pu is wide enough to take in part of the neighbours' states, so its weight in the filled states can be too high.", "The remaining notes are on the crystal's structure and ground state.", "r²SCAN+U can choose the wrong magnetic order, or give one to a crystal that really has none."], "caution": "The crystal's structure or ground state is in some doubt; see the notes after the results.", "values": {"filled_shells": {"Pu 6d": {"electrons_per_atom": 1.5, "centre_eV": -3.88, "lower_mark_eV": -4.7, "upper_mark_eV": -2.2}, "Pu 5f": {"electrons_per_atom": 4.6, "centre_eV": -2.21, "lower_mark_eV": -3.7, "upper_mark_eV": -0.9}, "O 2p": {"electrons_per_atom": 4.7, "centre_eV": -2.89, "lower_mark_eV": -4.5, "upper_mark_eV": -1.3}}, "shares_within_0.3_eV_of_the_valence_band_top_percent": {"O 2p": 56, "Pu 5f": 40, "Pu 6d": 1, "the rest": 3}, "shares_within_0.3_eV_of_the_conduction_band_bottom_percent": {"Pu 5f": 84, "O 2p": 10, "Pu 6d": 1, "the rest": 5}, "shares_of_the_highest_filled_state_percent": {"O 2p": 58, "Pu 5f": 39, "the rest": 3}, "shares_of_the_lowest_empty_state_percent": {"Pu 5f": 88, "O 2p": 7, "the rest": 5}, "other_spins_edge_below_the_valence_band_top_eV": 1.19, "other_spins_edge_above_the_conduction_band_bottom_eV": 1.01, "top_and_bottom_have_opposite_spins": false}, "structure": {"cell": {"a": 5.766, "b": 8.053, "c": 5.439}, "sites": [["Li", "4c", -0.0361, 0.25, 0.4915], ["Pu", "4a", 0, 0, 0], ["O", "4c", 0.4525, 0.25, 0.3683], ["O", "8d", 0.1906, 0.5688, 0.3347]], "relaxed_in": "r²SCAN+U (U = 1 eV on Pu)", "starting_structure": "a calculated one from the Open Quantum Materials Database"}, "ground_state": {"method": "r²SCAN+U", "program": "dft", "energy_above_hull_meV_per_atom": 107, "magnetic_order": "ferromagnetic"}, "notes_on_the_results": {"notes": ["The remaining notes are on the crystal's structure and ground state.", "Another structure of this formula, one built by analogy with a form of LiUO₃, in space group R3c, lies 23 meV per atom below the crystal.", "The ground state's moments on plutonium are the spins alone, without the orbital moments that spin–orbit coupling brings. The real moments on plutonium, and their order, may be quite different, or they may vanish.", "The gap depends on the magnetic order: on the k-points of the final runs in r²SCAN+U, an order with opposed spins at +10.0 meV per Pu has a gap about 0.5 eV wider than the given order's.", "The electrons with a U may settle in several states, and this is the lowest that a search found in this cell."]}, "run_times": {"this_property": ["r²SCAN+U single point with density of states (20 atoms, 120 k-points, 700-point k-mesh for the density of states, spin-polarised): 2.9 min on 16 vCPUs (Intel Xeon)."]}}